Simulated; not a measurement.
{"formula": "Fe3CoPt4", "space_group": "Pmma", "property": "orbital make-up of the electronic states", "method": {"name": "r²SCAN, with Löwdin's projections of the states", "program": "our DFT code", "known_error": "In our tests on 61 crystals, our DFT code and VASP agreed within 0.05 eV on a centre and 1 point on a share nine times in ten, but another choice of orbitals often changes a share by 10 to 60% of itself, and typically moves a centre by 0.1 eV, or by 0.3 for an early metal's d and 0.7 for a metal's p."}, "notes": ["Our DFT code projects the states on free atoms' orbitals, made orthogonal by Löwdin's method, and our own script averages over energy, so counts and shares are approximate.", "A shell's centre is the mean energy of the middle 80% of its filled states, over all its element's atoms, and its marks are the means around their 10% and 90% points. Its count includes its share of the bonds, so a formally empty shell has one too.", "Energies are from the Fermi level, and states are counted down to −12 eV. A shell may have gaps between its marks, so its centre is a mean and needn't be a level. Weight in a distant band can pull a mark far out, and the centre too.", "Densities of states are of both spins, and are converged to about 5%, except beside narrow peaks and in dips. Those at the Fermi level are averaged over about 0.1 eV, so beside a steep edge they take in its tail.", "The rest of the states lies in shells that aren't named, such as most elements' outer s, or in no orbital, as between the atoms. Most metals' empty p shells aren't projected on, so their neighbours' counts and shares take in part of that weight.", "These states are calculated without spin–orbit coupling, which would split Pt 5d.", "The remaining notes are on the crystal's structure and ground state.", "r²SCAN puts the magnetic metals Cr, Fe and Co too low in energy beside many of their compounds, so one that has been made can seem unstable, most of all where that element is among its competing phases.", "r²SCAN can give a metal moments that are too large, or that the real one lacks, and can choose the wrong order."], "values": {"filled_shells": {"Fe 3d": {"electrons_per_atom": 6.5, "centre_eV": -3.39, "lower_mark_eV": -5.6, "upper_mark_eV": -0.8}, "Co 3d": {"electrons_per_atom": 7.7, "centre_eV": -2.54, "lower_mark_eV": -5.0, "upper_mark_eV": -0.7}, "Pt 5d": {"electrons_per_atom": 9.0, "centre_eV": -3.73, "lower_mark_eV": -6.0, "upper_mark_eV": -1.3}}, "states_at_the_fermi_level_per_eV_per_atom": 0.62, "mean_states_per_eV_per_atom_in_ranges_from_the_fermi_level": {"−1.5 to 0 eV": 1.02, "−0.3 to 0 eV": 0.75, "0 to 0.3 eV": 0.49, "0 to 1.5 eV": 0.84}, "shares_at_the_fermi_level_percent": {"Fe 3d": 49, "Pt 5d": 20, "Co 3d": 13, "the rest": 18}, "states_at_the_fermi_level_per_eV_per_atom_of_its_element": {"Fe 3d": 0.8, "Co 3d": 0.63, "Pt 5d": 0.25}}, "structure": {"cell": {"a": 8.758, "b": 5.452, "c": 4.615}, "sites": [["Fe", "2a", 0, 0, 0], ["Fe", "2e", 0.25, 0, 0.3516], ["Fe", "2f", 0.25, 0.5, 0.342], ["Co", "2b", 0, 0.5, 0], ["Pt", "4h", 0, 0.2512, 0.5], ["Pt", "4k", 0.25, 0.2512, 0.8588]], "relaxed_in": "r²SCAN", "starting_structure": "a calculated one from the Alexandria database"}, "ground_state": {"method": "r²SCAN", "program": "our DFT code", "energy_above_hull_meV_per_atom": 23, "magnetic_order": "ferromagnetic"}, "notes_on_the_results": {"notes": ["Within 1.5 eV of the Fermi level the density of states, per eV and atom and averaged over about 0.1 eV, is highest (1.50) at −1.30 eV. Within 1.5 eV of the Fermi level it is lowest (0.41) at +0.45 eV."]}, "run_times": {"this_property": ["Our DFT code, r²SCAN single point with density of states (16 atoms, 224 k-points, 1,344-point k-mesh for the density of states, spin-polarised): 2.1 min on 16 vCPUs (AMD EPYC)."]}}